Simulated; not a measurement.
{"formula": "Zr2PtZn", "space_group": "Amm2", "property": "plasma frequency and Fermi velocity", "method": {"name": "r²SCAN", "program": "The DFT code and BoltzTraP2 26.3.1", "known_error": "In our tests on 28 metals, its plasma frequencies missed the measured ones by 13% in the median and were mostly too high, most of all in the magnets Fe and FeSn, at 1.7 and 2.6 times the measured."}, "notes": ["BoltzTraP2 interpolated the bands from 430 irreducible k-points. The sums over the Fermi surface are at 300 K, without spin–orbit coupling. The plasma frequency is Drude's, unscreened. All electrons are taken to have one mean free path λ, which isn't calculated. Correlations that make electrons heavier are left out."], "values": {"plasma_frequency_eV": 3.79, "rms_fermi_velocity_1e5_m_per_s": 3.6, "resistivity_times_mean_free_path_1e-16_ohm_m2": 13.2, "lowest_plasma_frequency_eV": 3.23, "highest_plasma_frequency_eV": 4.54, "resistivity_times_mean_free_path_along_best_axis_1e-16_ohm_m2": 10.6, "resistivity_times_mean_free_path_along_worst_axis_1e-16_ohm_m2": 15.3}, "structure": {"cell": {"a": 4.243, "b": 3.451, "c": 10.36}, "sites": [["Zr", "2a", 0, 0, 0], ["Zr", "2b", 0.5, 0, 0.2902], ["Pt", "2a", 0, 0, 0.7265], ["Zn", "2b", 0.5, 0, 0.5637]], "relaxed_in": "r²SCAN", "starting_structure": "a calculated one from the Alexandria database"}, "ground_state": {"method": "r²SCAN", "program": "dft", "energy_above_hull_meV_per_atom": 59, "magnetic_order": "none"}, "notes_on_the_results": {"notes": ["The plasma frequency is 4.54 eV along b, 3.46 along c and 3.23 along a, with a root mean square of 3.79. On their own k-mesh, these sums have 0.80 states per eV and atom at the Fermi level.", "The resistivity times λ is 10.6 × 10⁻¹⁶ Ω m² along b, 14.6 along c and 15.3 along a, with a harmonic mean of 13.2."]}, "run_times": {"this_property": ["r²SCAN single point with band energies, 3 runs (4 atoms, 576 k-points): from 19 s (bands at 192 k-points) to 27 s (bands at 320 k-points) on 4 vCPUs (AMD EPYC), summing to 72 s.", "BoltzTraP2, band interpolation and Boltzmann transport, 2 runs (4 atoms, 5 bands): 4 s (192 irreducible k-points) and 4 s (430 irreducible k-points) on 4 vCPUs (Intel Xeon).", "Together these used 5.3 vCPU-minutes."]}}